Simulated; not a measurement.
{"material": "ZrO2 with Ga on 12.5% of the cation sites and compensating vacancies on 3.12% of the O sites, as a (001) film at 0% biaxial strain", "series": ["ZrO2 with 2n Ga on cation sites and n anion vacancies, in a cell of 32 formula units, as a (001) film at 0% strain: the number n changes", "Fluorite oxides with 4 Ga on cation sites and 2 anion vacancies, in a cell of 32 formula units, as a (001) film at 0% strain: the host changes", "ZrO2 with 4 X on cation sites and 2 anion vacancies, in a cell of 32 formula units, as a (001) film at 0% strain: the element X changes", "ZrO2 with 4 Ga on cation sites and 2 anion vacancies, in a cell of 32 formula units, as a (001) film: the strain changes"], "method": "Plane-wave PAW DFT in our DFT code, with static nuclei, in a neutral periodic cell of 32 formula units, Zr28Ga4O62. Structures were searched with the learned potential PET-MAD, which also proposed the steps, and relaxed on r²SCAN+rVV10's forces at the k-point (¼, ¼, ¼). Values in r²SCAN, PBEsol and LDA are each relaxed again in that functional, on its own lattice, and HSE06's are single points on the r²SCAN+rVV10 structures. Energies, gaps and charges are taken on four k-points that include Γ, after a search for lower electronic states, which also tries spin in the main method, and in the others if the gap is narrow. A gap is between the last filled and the first empty level there, a defect's included. The smooth cutoff is centred at 570 eV, or 510 eV in HSE06. The film is a bulk cell with no surfaces, whose plane is held at this strain from the same composition's stress-free polar phase (positive is tensile). It can stretch and shear out of that plane. The polar phase's long axis is a, its polar and spacer layers alternate along b, and its polar axis is c. Space groups are those of the pure oxides. The starting state was tested for a plateau by relaxing its atoms further, towards 0.001 eV/Å, and then its cell if they moved, and any fall of over 0.5 meV per formula unit was kept. The reversed states and any minimum on a route weren't tested so. The cations are in one fixed quasi-random arrangement. Coordinations are Hoppe's effective ones, with their weighted bond lengths. The dopants' and vacancies' sites aren't searched again in the reversed state, so it can differ in energy. Uniform reversal is a climbing elastic band on which the rows of anions along c are held in step, as is the ions' net shift along a and b. The atoms are otherwise free. A barrier is its top over the starting state. That top wasn't tested for a second unstable direction, so a lower way may lie beside it. The polarisation is half the charge that a reversal moves along c, by Berry phases. Those phases, and the images' and the reversed state's energies, are at (¼, ¼, ¼). The steepest slope is the field along c at which the band's own path would run downhill throughout. Nothing is relaxed in a field, so it only estimates the intrinsic coercive field. Real films switch by nuclei and moving walls, at lower fields.", "known_errors": ["The checks against measurements give mean differences, for r²SCAN+rVV10 unless another method is named. Our marks were set beforehand. A value's is in brackets, and changes between compositions or stresses have to be within 50% of their size, with 80% going the right way.", "The polarisation by the tetragonal route, against spontaneous ones inferred from Y-doped HfO2 films: 12% off on 3 values (mark 20%). This met our marks.", "That polarisation, against √3 times the remanent one of (111) HfO2 films with Ce, Y or Zr: 2.1 times as large on 5 values (mark 20%); the changes are 46% off; 2 of 2 go the right way. This missed our marks. A remanent value counts only the part of a film that is polar and switches.", "The steepest slope of a uniform reversal's energy against its polarisation, on the route where it's least, against the coercive fields along c of (111) HfO2 films with Ce, Y or Zr: 7.7 times as large on 5 values (mark 50%). This missed our marks. Films switch by nuclei and moving walls.", "Barriers have no measured values. Other dopants weren't checked, nor the effects of vacancies or strain.", "VASP's r²SCAN+rVV10 differs by 4% on 22 barriers (of 74 meV per formula unit on average).", "In undoped crystals, on 24 barriers (of 106 meV per formula unit on average), the differences from the RPA are 5% for r²SCAN+rVV10, 7% for r²SCAN, 5% for PBEsol, 9% for LDA and 12% for HSE06.", "The free path is searched twice, the second time harder, and the lower sound one is kept. ", "Our DFT code warns that the Berry phases' mesh is coarse, but 2×2×4 k-points changed 15 polarisations by 0.3% at most.", "Another quasi-random arrangement of the dopants changed 48 uniform barriers by 11% on average, and 37 meV per formula unit at most."], "doubts": ["Some of these results are doubtful; see the notes after them."], "starting_state": {"r²SCAN+rVV10": {"a_b_c_A": [5.262, 5.043, 5.078], "angles_deg": [89.9, 88.8, 90.0], "volume_per_cation_site_A3": 33.68, "by_element": {"Ga": {"coordination": 5.1, "bond_A": 1.956, "bader_charge_e": 2.0}, "Zr": {"coordination": 6.3, "bond_A": 2.129, "bader_charge_e": 2.68}, "O": {"coordination": 3.2, "bond_A": 2.105, "bader_charge_e": -1.34}}, "mean_anion_shifts_from_fluorite_A": {"tetragonal_along_a": 0.371, "polar_along_c": 0.167, "antipolar_along_c": 0.202}, "mean_stress_in_the_plane_GPa": 0.0}, "gap_eV": {"r²SCAN+rVV10": 4.27, "HSE06": 5.4}}, "uniform_reversal": {"by the tetragonal structure": {"motion": "The threefold oxygens go back through their fluorite sites, and the same layers end polar.", "no_band_to_a_reversed_state": "In r²SCAN+rVV10 the reversed state relaxed to a structure nearer to the tetragonal phase. It ended 0.29 Å rms from the pure tetragonal phase, with 1 atom over 0.7 Å from its sites, and 10% of the way to the polar phase.", "barrier_to_the_tetragonal_phase_meV_per_formula_unit": {"r²SCAN+rVV10": 1.1, "HSE06": 0.2}, "r²SCAN+rVV10": {"tetragonal_minimum": "a distorted one, in which only 62% of the Hf and Zr that could have eight bonds keep them", "anions'_mean_travel_against_the_cations_A": 0.152, "effective_charge_of_an_anion_over_that_travel_e": -1.99, "images": {"charge_switched_uC_per_cm2": [0.0, 4.2, 8.4, 13.2, 18.1, 23.1, 27.9], "energy_meV_per_formula_unit": [0.0, 0.8, 1.2, 0.5, -1.5, -3.8, -5.0], "largest_force_left_eV_per_A": 0.03}}, "top": {"r²SCAN+rVV10": {"a_b_c_A": [5.262, 5.043, 5.082], "angles_deg": [89.8, 88.2, 90.0], "volume_per_cation_site_A3": 33.7, "by_element": {"Ga": {"coordination": 4.7, "bond_A": 1.931, "bader_charge_e": 2.0}, "Zr": {"coordination": 6.2, "bond_A": 2.127, "bader_charge_e": 2.68}, "O": {"coordination": 3.1, "bond_A": 2.099, "bader_charge_e": -1.34}}, "mean_anion_shifts_from_fluorite_A": {"tetragonal_along_a": 0.357, "polar_along_c": 0.118, "antipolar_along_c": 0.15}, "mean_stress_in_the_plane_GPa": -0.2}, "gap_eV": {"r²SCAN+rVV10": 4.29, "HSE06": 5.41}}}, "with the layers changing roles": {"motion": "The spacer layers turn polar as the polar ones turn into spacers. Halfway is the Pbcn structure, or the tetragonal one where the antipolar shift vanishes.", "no_band_to_a_reversed_state": "In r²SCAN+rVV10 the reversed state relaxed to a structure nearer to the tetragonal phase. It ended 0.30 Å rms from the pure tetragonal phase, with 2 atoms over 0.7 Å from its sites, and 15% of the way to the polar phase."}, "across the cation planes": {"motion": "The threefold oxygens go on through a plane of cations, by the Pbcm structure. That moves charge the opposite way to the other two routes.", "no_band_to_a_reversed_state": "In r²SCAN+rVV10 the reversed state relaxed to a structure nearer to the tetragonal phase. It ended 0.24 Å rms from the pure tetragonal phase, with 0 atoms over 0.7 Å from its sites, and 9% of the way to the polar phase."}}, "notes_on_the_results": {"doubts": ["The cell that is listed as the polar phase is strongly distorted, and lies 33% of the way to the tetragonal phase. The other energies count from it.", "In LDA, the polar phase relaxed to a structure nearer to the tetragonal phase. It ended 0.28 Å rms from the pure tetragonal phase, with 2 atoms over 0.7 Å from its sites, and 15% of the way to the polar phase."]}, "run_times": ["tighter r²SCAN+rVV10 relaxations of the phases in our DFT code, 6 runs (94 atoms): 50 to 66 s each on 8 vCPUs (AMD EPYC, AMD EPYC 9755).", "one route's r²SCAN+rVV10 relaxations and elastic bands in our DFT code, with starts and steps from PET-MAD, 3 runs (94 atoms): 226 to 765 s each on 8 vCPUs (AMD EPYC 9755).", "r²SCAN+rVV10 single points in our DFT code, with a search for lower electronic states and Bader charges (94 atoms): 1,160 s on 8 vCPUs (AMD EPYC 9755).", "the phases, bands and saddle relaxed again in r²SCAN, in our DFT code, with steps from PET-MAD (94 atoms): 317 s on 8 vCPUs (AMD EPYC 9755).", "tighter r²SCAN relaxations of the phases in our DFT code (94 atoms): 207 s on 8 vCPUs (AMD EPYC 9755).", "r²SCAN single points in our DFT code, with a search for lower electronic states (94 atoms): 351 s on 8 vCPUs (AMD EPYC 9755).", "the phases, bands and saddle relaxed again in PBEsol, in our DFT code, with steps from PET-MAD (94 atoms): 271 s on 8 vCPUs (AMD EPYC 9755).", "tighter PBEsol relaxations of the phases in our DFT code (94 atoms): 168 s on 8 vCPUs (AMD EPYC 9755).", "PBEsol single points in our DFT code, with a search for lower electronic states (94 atoms): 95 s on 8 vCPUs (AMD EPYC 9755).", "the phases, bands and saddle relaxed again in LDA, in our DFT code, with steps from PET-MAD (94 atoms): 463 s on 8 vCPUs (AMD EPYC 9755).", "tighter LDA relaxations of the phases in our DFT code (94 atoms): 84 s on 8 vCPUs (AMD EPYC 9755).", "LDA single points in our DFT code, with a search for lower electronic states (94 atoms): 47 s on 8 vCPUs (AMD EPYC 9755).", "HSE06 single points in our DFT code, with a search for lower electronic states (94 atoms): 39 s on one H100.", "r²SCAN+rVV10 single points in our DFT code, with a search for lower electronic states and Berry phases (94 atoms): 312 s on 8 vCPUs (AMD EPYC 9755)."]}